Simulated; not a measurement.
{"formula": "Dy(OH)3", "space_group": "P6_3/m", "property": "phonon spectrum", "method": {"name": "harmonic phonons by finite displacements in r²SCAN", "program": "Our DFT code for the forces and phonopy 4.13 for the interpolation, with our own scripts for the force constants and sums", "known_error": "In our tests of r²SCAN on insulators without moments, the highest optical frequency at Γ, without any longitudinal shift, was typically 1.3% from the measured one (91 crystals) and the entropy at 298 K 1.2% (62), with nine in ten within about 6 and 4%, but one soft polar mode was 30% too low."}, "notes": ["The force constants are from frozen waves at 6 distinct wavevectors, on a superlattice that is at least 12 Å across.", "The LO–TO splitting is from Born charges and ε∞ found by perturbation theory in our DFT code with r²SCAN.", "The optical frequencies at Γ are without the shift of the longitudinal modes.", "The sums over the modes are given whether or not the crystal survives to each temperature, and leave out anharmonicity and thermal expansion.", "The sums also lack the part of the 4f electrons that are held in the core.", "An instability between the calculated wavevectors could be missed, as could a weak one to a uniform strain.", "The Debye temperature is that of a Debye spectrum with the same mean frequency, and can lie far from the usual one, which rests on the sound waves.", "The dispersion's lines are in the reciprocal axes of the conventional cell, and run from Γ up to the wave that doubles the primitive cell. A point with * is interpolated, which is least sure for the lowest branches, and can make a real mode imaginary. At ζ = 0 the longitudinal modes have their shift for that direction.", "Our tests of these vibrations against measurement had no crystal with a partly filled 4f shell in the core.", "The remaining notes are on the crystal's structure and ground state.", "Dy is calculated as trivalent, with its 4f electrons held in the core, so their moment and levels are left out. Its PAW file is pslibrary's, regenerated with an added f projector that was set by agreement with VASP.", "The gap in r²SCAN is usually too narrow, but the 4f levels that are left out, above all Pr's and Tb's, can really lie inside a wide gap, and make the real one narrower still."], "caution": "The crystal's structure or ground state is in some doubt; see the notes after the results.", "values": {"has_imaginary_modes": false, "highest_frequency_cm-1": 3803, "optical_frequencies_at_gamma_cm-1": [116, 136, 136, 145, 208, 242, 242, 277, 277, 291, 291, 294, 294, 297, 326, 349, 361, 361, 403, 403, 420, 475, 475, 481, 637, 637, 702, 717, 717, 743, 747, 747, 784, 3787, 3797, 3797, 3797, 3797, 3798], "highest_longitudinal_frequency_at_gamma_cm-1": 3803, "frequencies_at_zone_boundary_cm-1": {"M": [50, 60, 96, 96, 111, 135, 139, 223, 233, 241, 246, 277, 290, 310, 325, 325, 327, 345, 371, 375, 381, 395, 409, 424, 445, 454, 456, 649, 669, 690, 703, 735, 758, 768, 776, 783, 3788, 3795, 3798, 3799, 3799, 3801], "L": [98, 98, 103, 103, 183, 183, 206, 206, 215, 215, 257, 257, 268, 268, 318, 318, 337, 337, 364, 364, 379, 379, 426, 426, 534, 534, 550, 550, 618, 618, 761, 761, 776, 776, 835, 835, 3791, 3791, 3795, 3795, 3795, 3795], "A": [103, 103, 103, 103, 184, 184, 228, 228, 228, 228, 265, 265, 291, 291, 291, 291, 334, 334, 367, 367, 367, 367, 417, 417, 562, 562, 562, 562, 614, 614, 779, 779, 779, 779, 801, 801, 3791, 3791, 3795, 3795, 3795, 3795]}, "dispersion_cm-1": {"(ζ, 0, 0)": {"ζ = 0": [0, 0, 0, 116, 136, 136, 145, 208, 242, 242, 277, 291, 291, 294, 294, 297, 326, 337, 349, 361, 403, 403, 418, 420, 475, 475, 481, 637, 637, 702, 717, 743, 747, 747, 783, 784, 3787, 3797, 3797, 3797, 3798, 3803], "ζ = 1/4*": [34, 35, 66, 110, 121, 137, 141, 210, 237, 242, 270, 286, 292, 303, 311, 313, 325, 341, 344, 369, 390, 402, 420, 429, 451, 465, 473, 643, 653, 695, 706, 741, 755, 761, 777, 784, 3787, 3795, 3797, 3798, 3799, 3803], "ζ = 1/2": [50, 60, 96, 96, 111, 135, 139, 223, 233, 241, 246, 277, 290, 310, 325, 325, 327, 345, 371, 375, 381, 395, 409, 424, 445, 454, 456, 649, 669, 690, 703, 735, 758, 768, 776, 783, 3788, 3795, 3798, 3799, 3799, 3801]}, "(ζ, ζ, 0)": {"ζ = 0": [0, 0, 0, 116, 136, 136, 145, 208, 242, 242, 277, 291, 291, 294, 294, 297, 326, 337, 349, 361, 403, 403, 418, 420, 475, 475, 481, 637, 637, 702, 717, 743, 747, 747, 783, 784, 3787, 3797, 3797, 3797, 3798, 3803], "ζ = 1/3*": [80, 80, 84, 90, 90, 137, 141, 236, 236, 248, 248, 260, 288, 306, 318, 318, 343, 343, 381, 381, 383, 387, 426, 426, 436, 444, 444, 662, 662, 692, 692, 751, 764, 764, 765, 780, 3788, 3796, 3798, 3798, 3800, 3800], "ζ = 1/2": [50, 60, 96, 96, 111, 135, 139, 223, 233, 241, 246, 277, 290, 310, 325, 325, 327, 345, 371, 375, 381, 395, 409, 424, 445, 454, 456, 649, 669, 690, 703, 735, 758, 768, 776, 783, 3788, 3795, 3798, 3799, 3799, 3801]}, "(0, 0, ζ)": {"ζ = 0": [0, 0, 0, 116, 136, 136, 208, 242, 242, 277, 277, 291, 291, 294, 294, 296, 326, 349, 361, 361, 403, 403, 420, 475, 475, 481, 604, 637, 637, 702, 717, 717, 743, 747, 747, 784, 3787, 3797, 3797, 3797, 3797, 3798], "ζ = 1/4": [51, 51, 123, 130, 130, 157, 209, 209, 229, 259, 259, 277, 277, 284, 316, 316, 337, 345, 366, 366, 383, 383, 395, 464, 517, 517, 602, 602, 603, 660, 743, 743, 766, 771, 771, 803, 3788, 3795, 3796, 3796, 3796, 3796], "ζ = 1/2": [103, 103, 103, 103, 184, 184, 228, 228, 228, 228, 265, 265, 291, 291, 291, 291, 334, 334, 367, 367, 367, 367, 417, 417, 562, 562, 562, 562, 614, 614, 779, 779, 779, 779, 801, 801, 3791, 3791, 3795, 3795, 3795, 3795]}}, "density_of_states": {"bin_width_cm-1": 200, "percent_of_modes": [16, 36, 14, 17, 3, 0, 0, 0, 0, 0, 0, 0, 0, 0, 0, 0, 0, 0, 14, 0]}, "mean_frequency_cm-1": 883, "mean_frequency_by_element_cm-1": {"Dy": 134, "O": 401, "H": 1614}, "debye_temperature_of_the_mean_frequency_K": 1694, "widest_gap_cm-1": 2945, "branch_groups": [{"branches": 36, "range_cm-1": [0, 842], "kinetic_energy_percent": {"O": 49, "H": 34, "Dy": 17}}, {"branches": 6, "range_cm-1": [3787, 3803], "kinetic_energy_percent": {"H": 94}}], "zero_point_energy_meV_per_atom": 164.2, "vibrational_free_energy_meV_per_atom": {"50 K": 164, "100 K": 163, "200 K": 156, "298 K": 144, "600 K": 75, "1000 K": -62}, "vibrational_entropy_J_per_K_mol_atoms": {"50 K": 1.0, "100 K": 3.5, "200 K": 9.6, "298 K": 15.1, "600 K": 27.5, "1000 K": 37.9}, "isochoric_heat_capacity_J_per_K_mol_atoms": {"50 K": 2.0, "100 K": 5.8, "200 K": 12.0, "298 K": 15.5, "600 K": 19.5, "1000 K": 21.1}, "isochoric_specific_heat_at_298_K_J_per_g_K": 0.509, "mean_on_site_force_constant_N_per_m": {"Dy": 244, "O": 377, "H": 285}, "rms_displacement_along_one_axis_at_298_K_Å": {"Dy": 0.075, "O": 0.094, "H": 0.186}, "rms_displacement_along_one_axis_at_0_K_Å": {"Dy": 0.032, "O": 0.061, "H": 0.152}, "rms_displacement_by_axis_at_298_K_Å": {"Dy": {"c": 0.065, "perpendicular to c": 0.08}, "O": {"c": 0.097, "perpendicular to c": 0.093}, "H": {"c": 0.237, "perpendicular to c": 0.155}}}, "measured": ["The measured highest Raman-active phonon that isn't an LO mode is about 3600 cm⁻¹, an O–H stretching mode, by Raman spectroscopy, on a powder (Smith-Schmitz and Gysi, 2024).", "A measured frequency includes anharmonicity, which a harmonic one leaves out, and a mode that the measurement doesn't see can lie higher.", "Measured on Dy(OH)3 (amorphous): standard entropy 151 J/(mol K)."], "structure": {"cell": {"a": 6.253, "c": 3.527}, "sites": [["Dy", "2c", "1/3", "2/3", 0.25], ["O", "6h", 0.3955, 0.0837, 0.25], ["H", "6h", 0.2762, 0.1381, 0.25]], "relaxed_in": "r²SCAN", "starting_structure": "a measured one from the Crystallography Open Database"}, "ground_state": {"method": "r²SCAN", "program": "our DFT code", "energy_above_hull_meV_per_atom": 0, "magnetic_order_without_4f_moments": "none"}, "notes_on_the_results": {"notes": ["The zone's boundary is listed only where a wave doubles the cell. The softest mode there has 77% of its kinetic energy on Dy and 21% on O, and moves the atoms mostly perpendicular to c. O moves furthest.", "The remaining notes are on the crystal's structure and ground state.", "Learned potentials relaxed some other structures of this formula and put them higher, and DFT didn't calculate them, so one may still be lower."]}, "run_times": {"this_property": ["Our DFT code, r²SCAN single point, 11 runs (14 atoms, 128 k-points): 7 to 19 s each on 4 vCPUs (AMD EPYC), summing to 2.6 min.", "Our DFT code, r²SCAN single point, 44 runs: from 9 s (28 atoms, 64 k-points) to 25 s (56 atoms, 32 k-points) on 16 vCPUs (AMD EPYC), summing to 11 min.", "Our DFT code, r²SCAN DFPT permittivity and Born charges with their ground state (14 atoms, 112 k-points): 32 s on 16 vCPUs (AMD EPYC).", "phonopy, phonon spectrum and thermal properties from given force constants (14 atoms): 5 s on 4 vCPUs (AMD EPYC).", "phonopy, phonon density of states from given force constants (14 atoms): 3 s on 4 vCPUs (AMD EPYC).", "phonopy, phonon dispersion from given force constants (14 atoms): 2 s on 4 vCPUs (AMD EPYC).", "Together these used 3.2 vCPU-hours."]}}